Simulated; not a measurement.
{"formula": "K3Al2P3", "space_group": "P2_1/m", "property": "refractive index and optical absorption", "method": {"name": "r²SCAN+rVV10 by independent particles, moved to HSE06's gap, without excitons, local fields, phonons or spin–orbit coupling", "program": "dft", "known_error": "In our tests on 54 crystals with direct gaps over 1.2 eV, it missed the refractive index measured below the gap by 3% on average, while Abbe numbers were about a quarter too high, and absorption near the edge was often only half the measured."}, "notes": ["The onsets share the error of HSE06's gap. In our tests on 150 semiconductors to which it gave 1 to 4 eV, HSE06 missed the measured gap by 0.3 eV on average, and was up to about 1 eV too narrow in ionic ones.", "Coordinates of k are in the reciprocal axes of the conventional cell.", "The remaining notes are on the crystal's structure and ground state.", "The gap in r²SCAN+rVV10 is typically 20 to 30% too narrow, by our tests."], "structure": {"cell": {"a": 7.318, "b": 5.777, "c": 10.151, "beta": 110.19}, "sites": [["K", "2e", 0.0236, 0.25, 0.1474], ["K", "2e", 0.3633, 0.25, 0.9336], ["K", "2e", 0.9528, 0.25, 0.5833], ["Al", "4f", 0.4789, 0, 0.3435], ["P", "2e", 0.3168, 0.25, 0.467], ["P", "2e", 0.6644, 0.25, 0.2585], ["P", "2e", 0.7425, 0.25, 0.8182]], "relaxed_in": "r²SCAN+rVV10", "starting_structure": "a calculated one from the Open Quantum Materials Database"}, "values": {"refractive_index_at_long_wavelengths": 2.44, "electronic_permittivity": 5.94, "refractive_index_at_589_nm": 2.67, "refractive_index_at_589_nm_by_polarisation": {"nearly perpendicular to the bc plane": 2.54, "at 8° from c": 2.67, "along b": 2.77}, "birefringence_at_long_wavelengths": 0.163, "birefringence_at_589_nm": 0.228, "abbe_number": null, "onset_of_direct_absorption_at_1_per_μm_eV": 2.62, "onset_above_band_gap_eV": 0.06, "onset_of_direct_absorption_at_10_per_μm_eV": 2.99, "direct_absorption_at_589_nm_per_μm": 0, "efficiency_of_an_ideal_solar_cell_0.5_μm_thick_by_direct_absorption_percent": 9.7}, "ground_state": {"method": "r²SCAN+rVV10", "program": "dft", "energy_above_hull_meV_per_atom": 0, "magnetic_order": "none"}, "notes_on_the_results": {"notes": ["Every transition is moved up by 0.41 eV, which makes the least direct gap 2.57 eV, as in HSE06. That is also its band gap, to within 0.02 eV.", "The transition across r²SCAN+rVV10's least direct gap, at a point near k = (0.09, 0, −0.02), is weak: its Kane energy 2|p|²/m is 0.17 eV, as a mean over polarisations. The first transition at that point whose mean Kane energy is 1 eV or more lies 0.62 eV higher.", "Some polarisation reaches 1 per μm at 2.59 eV, and at 2.87 eV all of them do, a spread of 0.28 eV. The first polarisation lies nearly perpendicular to the ab plane and the last nearly perpendicular to the bc plane, 82° apart.", "Up to 10 eV, the mean ε₂, smoothed by 0.1 eV, has a peak of 13 at 5.3 eV.", "The mean index rises by 0.2579 from 656 to 486 nm, for an Abbe number of 6.5, which doesn't count, since the crystal absorbs at or near those wavelengths.", "Sunlight (AM1.5G) offers 5.5 mA/cm² above the band gap of 2.56 eV, of which a film 500 nm thick on a mirror, with no reflection at its front, absorbs 4.7. With only the radiative loss of a perfect absorber with that gap, a film's efficiency would be 9.7%."]}, "run_times": {"this_property": ["HSE06 single point with band energies (16 atoms, 24 k-points, bands at 8 k-points): 10 s on 16 vCPUs (AMD EPYC).", "r²SCAN+rVV10 single point with independent-particle optics (16 atoms, 40 k-points, 20-point k-mesh for the optics, 122 bands, k·p interpolation between the k-points): 60 s on 4 vCPUs (Intel Xeon).", "r²SCAN+rVV10 single point with independent-particle optics (16 atoms, 40 k-points, 1 k-point for the optics, 29 empty bands): 31 s on 4 vCPUs (Intel Xeon).", "Together these used 8.7 vCPU-minutes."]}}